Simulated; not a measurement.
{"formula": "Ra2InNbO6", "space_group": "Fm-3m", "property": "relaxed structure and formation energy", "method": {"name": "r²SCAN", "program": "dft", "known_error": "On oxides and halides in our tests, it missed measured formation enthalpies by 0.07 eV per atom and volumes by 1% on average."}, "notes": ["A learned potential took the relaxation's first steps, and DFT finished it. No distortion of lower symmetry was looked for, except any that an order of spins or orbitals brings, so the crystal may be unstable against one.", "The values with spin–orbit coupling rest on a further run, with no atom moved. All the others leave it out.", "The hull is built from a list of measured and predicted phases of these elements, in the same method. Most of those were relaxed by a learned potential and then loosely by DFT, which in a few left the potential's cell as it was.", "In our tests the cohesive energies of 22 transition metals missed by 0.4 eV per atom on average, and a compound carries its elements' errors in proportion.", "The formation energy is relative to bcc Ra, tetragonal In, bcc Nb and O₂ molecules.", "Our list of phases has no other structure of this formula, so none was compared.", "Nearly all the compounds of Ra from which the hull is built are copies of like elements' compounds, so a missing competing phase is likelier than usual.", "Radium has no stable isotope, so this crystal is radioactive.", "In a wide-gap oxide of Ti, V, Nb, Ta, Mo or W, the gap in r²SCAN is typically 0 to 15% below the measured edge of absorption, by our tests."], "values": {"formation_energy_eV_per_atom": -2.824, "energy_above_hull_meV_per_atom": 0, "cohesive_energy_eV_per_atom": 5.7, "band_gap_eV": 4.0, "gap_is_direct": false, "least_direct_gap_eV": 4.02, "density_g_per_cm3": 8.48, "volume_Å3_per_atom": 14.81, "magnetic_order": "none", "formation_energy_with_spin_orbit_eV_per_atom": -2.822, "band_gap_with_spin_orbit_eV": 4.0, "least_direct_gap_with_spin_orbit_eV": 4.02, "dimensions_of_bonding": 3, "is_polar": false, "nearest_neighbours_Å": {"Nb–O": 2.0, "In–O": 2.19, "Ra–O": 2.97}, "neighbours": {"Ra": "12 O at 2.97 Å [RaO₁₂ cuboctahedron]", "In": "6 O at 2.19 Å [InO₆ octahedron]", "Nb": "6 O at 2.00 Å [NbO₆ octahedron]", "O": "1 Nb at 2.00 Å, 1 In at 2.19 Å (Nb–O–In 180°) and 4 Ra at 2.97 Å"}, "shortest_distances_of_other_pairs_Å": {"Ra–In": 3.64, "Ra–Nb": 3.64}, "lowest_mixture_of_other_formulas": [{"formula": "Ra3Nb2O8", "space_group": "R-3m", "share_of_atoms": 0.65, "formation_energy_eV_per_atom": -3.097, "structure_is_by_analogy": true}, {"formula": "RaIn2O4", "space_group": "P2_1/m", "share_of_atoms": 0.35, "formation_energy_eV_per_atom": -2.111, "structure_is_by_analogy": true}], "energy_above_that_mixture_meV_per_atom": -72}, "structure": {"cell": {"a": 8.398}, "sites": [["Ra", "8c", 0.25, 0.25, 0.25], ["In", "4a", 0, 0, 0], ["Nb", "4b", 0.5, 0.5, 0.5], ["O", "24e", 0.2613, 0, 0]], "relaxed_in": "r²SCAN", "before_relaxation": {"source": "a guess, made by putting other elements into another crystal's structure, with its cell estimated from like compounds, by learned potentials and a fit to DFT's volumes", "space_group": "Fm-3m", "cell": {"a": 8.445}, "sites": [["Ra", "8c", 0.25, 0.25, 0.25], ["In", "4a", 0, 0, 0], ["Nb", "4b", 0.5, 0.5, 0.5], ["O", "24e", 0.2625, 0, 0]]}}, "notes_on_the_results": {"notes": ["Through its 12 O, Ra shares faces with 6 Ra, 4 In and 4 Nb, and corners with 12 Ra. Through its 6 O, In shares faces with 8 Ra, and corners with 6 Nb. Through its 6 O, Nb shares faces with 8 Ra, and corners with 6 In.", "The relaxed crystal is itself among the listed phases, one built by analogy with a form of Ba₂InNbO₆.", "No moments survive from a start with parallel spins.", "The band gap is indirect, from Γ to X. The least direct gap lies at X."]}, "run_times": {"relaxation_and_ground_state": ["The learned potential PET-MAD, first guess at the structure, which DFT may not use (10 atoms): 9 s on 4 vCPUs (AMD EPYC).", "r²SCAN single point, 3 runs (10 atoms): from 5 s (4×4×4 k-mesh) to 8 s (4×4×4 k-mesh, spin-polarised) on 4 vCPUs, summing to 19 s.", "r²SCAN relaxation (10 atoms, 4×4×4 k-mesh, 5 steps): 10 s on 4 vCPUs (AMD EPYC).", "r²SCAN single point with band energies, 2 runs (10 atoms, 4×4×4 k-mesh): 6 s (bands at 12 k-points) and 9 s (bands at 33 k-points) on 4 vCPUs.", "r²SCAN+SOC single point with band energies (10 atoms, 4×4×4 k-mesh, bands at 9 k-points): 36 s on 4 vCPUs (Intel Xeon).", "Together these used 5.9 vCPU-minutes."]}}